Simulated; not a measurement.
{"formula": "Rb2PtAuO4", "space_group": "Amm2", "property": "magnetic ground state among collinear orders", "method": {"name": "r²SCAN", "program": "dft", "known_error": "On insulators without a U in our tests, it told rightly whether a magnet has a net moment or is an antiferromagnet in 124 of 135, missed measured ordered moments by 0.4 μB on average, and gave an order to 9 of 22 that really have none. Its competing phases and elements may have used any of our builds. Put on one zero, their energies agreed within 0.13 meV per atom in nine of ten, but about one magnetic run in fifty ended in another state."}, "notes": ["The moments are spins alone, and a site's is that within a sphere whose radius is about 0.4 of its atom's shortest bond.", "A label such as O1 counts that element's sites, in the structure's order.", "The values with spin–orbit coupling rest on a further run, with no atom moved and the spins started along c. All the others leave it out.", "The magnetic orders were compared without spin–orbit coupling, which is strong on Pt, and can change which is lowest."], "caution": "Some of these results are doubtful; see the notes after them.", "structure": {"cell": {"a": 6.051, "b": 4.756, "c": 12.113}, "sites": [["Rb", "2a", 0, 0, 0], ["Rb", "2b", 0.5, 0, 0.3953], ["Pt", "2a", 0, 0, 0.7002], ["Au", "2b", 0.5, 0, 0.6951], ["O", "4c", 0.2447, 0, 0.5906], ["O", "4c", 0.2543, 0, 0.8046]], "relaxed_in": "r²SCAN", "starting_structure": "a calculated one from the Open Quantum Materials Database"}, "values": {"magnetic_order": "antiferromagnetic", "kind_of_order_is_decided_in_this_method": false, "net_moment_μB_per_formula_unit": 0.0, "site_moments_μB": {"Pt": [0.34, -0.34], "Au": [0.03, -0.03, 0.0], "O1": [0.21, -0.21, 0.0], "O2": [0.21, -0.21, 0.02, -0.02]}, "with_spin_orbit": {"sizes_of_spin_moments_μB": {"Pt": 0.31, "O": {"from": 0.0, "to": 0.2}}}, "without_it_on_the_same_k_points": {"sizes_of_spin_moments_μB": {"Pt": 0.34, "O": {"from": 0.01, "to": 0.21}}}, "list_of_orders_from_another_structure_or_filling": [{"order": "spins opposed in all of the Pt–Pt pairs at 4.76 Å, none at 6.05 Å and half at 6.50 Å", "energy_meV_per_magnetic_atom": -0.5}, {"order": "spins opposed in none of the Pt–Pt pairs at 4.76 Å, none at 6.05 Å and all at 6.50 Å", "energy_meV_per_magnetic_atom": -0.2}, {"order": "parallel spins", "energy_meV_per_magnetic_atom": 0}, {"order": "the ground state's order (spins opposed in none of the Pt–Pt pairs at 4.76 Å, half at 6.05 Å and none at 6.50 Å)", "energy_meV_per_magnetic_atom": 16.1}]}, "ground_state": {"method": "r²SCAN", "program": "dft", "energy_above_hull_meV_per_atom": 59}, "notes_on_the_results": {"notes": ["By their coarse meshes of k-points, the list's energies can be several meV off.", "The runs in the list of orders had another structure, spin state or filling of the orbitals than the ground state, so their energies don't measure the coupling of its spins.", "The magnetic order is undecided, since the lowest states are too close to rank with confidence. One of them has a net moment of 1.0 μB per formula unit, and the values are for another. Spins are parallel out to 4.76 Å, and opposed in half of the Pt–Pt pairs at 6.05 Å and in none at 6.51 Å. The spins form (100) layers 6.1 Å apart, two up and two down.", "This is the lowest state found from ten collinear starts. The list's distances and energies, per Pt, are from rougher runs with fewer k-points, on the structure to which parallel spins first relaxed. With the two compared states relaxed and with the full k-points, this state lies 0.3 meV per Pt below parallel spins. The order that is lowest in the list ends 53 meV per Pt above this one. It seems to lack the change of structure that this one has. So that difference may be no coupling of the spins, and the pattern of the opposed spins is in doubt. The gap depends on the order: in r²SCAN and on the same k-points, another state, with a net moment of 1.0 μB per formula unit, has a gap that is 0.11 eV narrower. The list leaves out further states, from +28 up. In the list, the states at −0.5, −0.2 and 0 are metals.", "Parallel spins gain 52 meV per Pt by a distortion that changes the crystal's symmetry, to which an opposed order led, and the comparison allows for that.", "In its magnetic order, a distortion shifts atoms by up to 0.07 Å, which is averaged out in the structure that is given. Before that averaging, Pt has 4 O (2 at 1.94 and 2 at 2.04 Å).", "The ground state's band edges weren't searched for again with spin–orbit coupling, so its gap with that may be too wide.", "Without a U, the gap in r²SCAN of a compound with moments on an open d shell can be several times too narrow."]}}